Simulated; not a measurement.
{"formula": "NbIrZn2", "space_group": "F-43m", "property": "band gap under pressure", "method": {"name": "r²SCAN, from cells of slightly less and more volume with the shape and atoms relaxed, at 0 K", "program": "dft", "known_error": "In our tests of r²SCAN on nine mostly stiff crystals without moments, the gap's dE/d ln V was on average 1.0 eV from the measured one and its dE/dP 7 meV per GPa, though a soft crystal's error per GPa can be many times that."}, "notes": ["The slopes leave out spin–orbit coupling, which can change them.", "The remaining notes are on the crystal's structure and ground state.", "In an intermetallic compound, boride, carbide or silicide of a transition metal, the gap in r²SCAN can be too wide as well as too narrow."], "structure": {"cell": {"a": 6.189}, "sites": [["Nb", "4a", 0, 0, 0], ["Ir", "4c", 0.25, 0.25, 0.25], ["Zn", "4b", 0.5, 0.5, 0.5], ["Zn", "4d", 0.75, 0.75, 0.75]], "relaxed_in": "r²SCAN", "starting_structure": "a calculated one from the Open Quantum Materials Database"}, "values": {"gap_slope_with_pressure_meV_per_GPa": 6.5, "gap_slope_with_log_volume_eV": -1.28, "least_direct_gap_slope_with_log_volume_eV": -2.23, "hydrostatic_bulk_modulus_GPa": 197}, "ground_state": {"method": "r²SCAN", "program": "dft", "energy_above_hull_meV_per_atom": 21, "band_gap_eV": 0.29, "band_gap_with_spin_orbit_eV": 0.27, "magnetic_order": "none"}, "notes_on_the_results": {"notes": ["With 1% less and more volume (steps of 0.01 in ln V), and the shape and atoms relaxed, the pressure changes by +2.01 and −1.92 GPa, which is a bulk modulus of 197 GPa.", "The r²SCAN gap changes by +13 meV when squeezed and by −13 meV when stretched, so dE/d ln V is −1.28 eV and dE/dP is 6.5 meV per GPa.", "The least direct gap changes by +22 meV when squeezed and by −22 meV when stretched, so its dE/d ln V is −2.23 eV and its dE/dP is 11.3 meV per GPa."]}, "run_times": {"this_property": ["r²SCAN relaxation in a fixed cell, 3 runs (4 atoms, 9×9×9 k-mesh, 1 step): 7 to 9 s each on 4 vCPUs (AMD EPYC), summing to 24 s.", "r²SCAN single point with band energies, 3 runs (4 atoms, 7×7×7 k-mesh, bands at 75 k-points): 6 to 7 s each on 4 vCPUs (AMD EPYC), summing to 19 s.", "Together these used 2.9 vCPU-minutes."]}}